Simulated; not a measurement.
{"title": "Selective deposition: SiH(NMe₂)₃ [tris(dimethylamino)silane] on a layer of the inhibitor SiMe₃(NMe₂) [(dimethylamino)trimethylsilane] on amorphous SiO₂ with 4.1 OH per nm²", "layer": {"each_molecule_binds_by": "SiMe₃(NMe₂) + H* → SiC₃H₉* + C₂H₇N", "molecules_in_the_full_cell": 4, "molecules_per_nm2": 2.8, "note": "The layer is taken as given here, whether or not it would form and last at a process's temperature."}, "notation": "A star marks what is bound to the surface, and an inhibitor's group is written as its formula in square brackets.", "series": [{"series": "Selective deposition: SiH(NMe₂)₃ [tris(dimethylamino)silane] on a layer of SiMe₃(NMe₂) [(dimethylamino)trimethylsilane] on each surface", "what_changes": "the surface"}, {"series": "Selective deposition: each precursor on a layer of SiMe₃(NMe₂) [(dimethylamino)trimethylsilane] on amorphous SiO₂ with 4.1 OH per nm²", "what_changes": "the precursor"}, {"series": "Selective deposition: SiH(NMe₂)₃ [tris(dimethylamino)silane] on a layer of each inhibitor on amorphous SiO₂ with 4.1 OH per nm²", "what_changes": "the inhibitor"}], "method": {"slab": "The slab was cut from a glass that the learned potential PET-MAD-S 1.6 quenched from the melt, and that r²SCAN+rVV10 relaxed to zero stress. Its lower part is held, and the cut bonds there are capped with H or OH. That potential chose which silanols to condense, and annealed the top, and r²SCAN+rVV10 then chose among several forms. Learned potentials proposed the layer's packing. For this record DFT relaxed all but the 34 held atoms of the slab's 149 (Si₃₃C₁₂H₄₄O₆₀), in a periodic cell of 12.05 by 12.04 Å at 91° (1.45 nm²) that is 30 Å high. Those atoms and that height are the full layer's.", "dft": "Plane-wave PAW DFT, with a cutoff of 540 eV (around which the plane waves fade out), the Γ point alone, Gaussian smearing of 0.01 eV and a dipole correction. Each gas is one molecule in a box, at the same cutoff. Structures were converged on r²SCAN+rVV10's own forces, to 0.05 eV/Å, or at worst 0.1, unless a doubt says otherwise, by our optimiser, in which a learned potential only chooses the next point. Each energy is then a single point with a search for lower electronic states, magnetic ones included. The values in HSE06-D3(BJ), optB88-vdW, rev-vdW-DF2 and ωB97M-V are such single points on r²SCAN+rVV10's structures, and not those methods' own minima or saddles.", "search": "The structures were proposed by the potential PET-MAD (PET-MAD-S 1.6, learned from r²SCAN without spin), with D3(BJ) added. For binding, the whole precursor was dropped on the layer from up to 32 starts, and the lowest were briefly annealed with the layer. A reaction's own start counts as bound too, unless the potential's way in to it has a hump that would hinder it. A lower start behind such a hump is noted, or listed as a reaction if it binds by over 1.8 eV. Each search's energies count from the lowest, in DFT, of a few forms of the layer alone, among them any lower one that it had itself made. These reactions were searched, unless a note says otherwise: the sort that is fastest on the clean face and up to two others, at the roomiest places that the layer leaves, and the likeliest of a few sorts of attack on the inhibitor. For each, the precursor was lowered into the layer from up to 32 starts, held with its bonds half made, and annealed. The lowest structures were climbed to saddles, or scanned along those bonds. Where the top was low, the precursor was also drawn back out by stages, to look for a higher point on its way in. DFT then converged the best path's top and its products, but didn't follow the path between them. A saddle has a negative curvature in DFT along the reacting bonds, and may have soft unstable motions besides. Where none was reached, the top is a structure that springs held, without the springs' energy, which can lie above or below the true saddle. Where the way in has a top too, the values are for the one whose free energy at 500 K is estimated to be higher, and each rate takes whichever is higher by its own method and temperature. A second learned potential also annealed some of the best structures, and its structure is used where DFT found that clearly lower. A lower pose or path, or another reaction altogether, may exist.", "states": "All of these are r²SCAN+rVV10's, unless a key names another method. An atom's number is its place in the cell, and a bonded neighbour is any atom within about 1.3 times the sum of the covalent radii, which at a saddle can be a mere contact. Energies count from the surface before the step, with any arriving gas far away. A slab's gap and edges are those of the whole thin slab at its k-points, surface states and underside included, so they aren't the material's own. The dipole is the whole cell's, and is positive where its positive end is on top. The room above a site is the mean distance to the inhibitors' nearest heavy atom from points 1.5, 3 and 4.5 Å above it, each counted up to 6 Å. Positions are those of the precursor and the atoms that hold it, with the vacuum along +z.", "rates": "Rates are by transition-state theory, from each named method's energies on r²SCAN+rVV10's structures, with a value for each temperature. The spread is the range of the methods' logarithms. rev-vdW-DF2 and optB88-vdW are close kin, so their agreement shows little. Gases are ideal, with their translation, rigid rotation, symmetry number and spin. Calculated vibrations are r²SCAN+rVV10's harmonic ones, of the whole molecule and of the surface's light atoms that it engages. A small imaginary one counts as real, and any under 50 cm⁻¹ is raised to that. Estimated vibrations come from a rule of ours, which turns a gas's rigid motions into soft vibrations and is fitted to calculated ones, so their prefactors are only typical ones. On 919 calculated states, most of them outside that fit, it misses the free energy's thermal part by 12% on average (about 13-fold in a rate at 280 °C), and by far more with bulky ligands, so it's shifted to match a like calculated state where there is one. For a bulky precursor that is bonded or reacting on an insulator's layer, that shift instead comes from fits of ours to how tightly its structure is held, made on about 4,000 calculated states. With each face left out in turn, they miss those states' thermal part by 5% on average (about threefold in a rate at 250 °C). They're less sure in the most crowded states, and at a top that is no saddle. Every site is taken to cover 0.2 nm², to match the calculated one, to ignore its neighbours and to trap each molecule that strikes it while it's empty. Desorption follows from that by detailed balance. “At once” marks a constant over kT/h, about 10¹³ s⁻¹, where this theory fails and no spread is given. A reaction's rate is how fast an unreacted site is converted for good, if that were its only reaction. A product can fall back until its by-product leaves, or until a further step uses it up, which is assumed to take a second. Only the time that a site spends unreacted is counted, so a rate can exceed that step's. The rate includes the wait for a molecule, so it can't exceed the collisions, and methods that all reach that limit may still differ on the barrier. Tunnelling, other conformers and a weakly bound molecule's free gliding are left out, so the spread isn't the whole error. These are single steps on an ideal face, and not rates of growth."}, "known_errors": ["This method's transition states missed our check against measurements: r²SCAN+rVV10 put 18 of 19, mostly of small molecules on silicon and metals, lower against the gas than experiments do, and was off by 0.38 eV on average (76% of their mean size, or 3.7 decades in a rate at 250 °C), and rev-vdW-DF2 by 0.30 eV (59%). A second check judged r²SCAN+rVV10's mean errors by pass marks that we fixed beforehand. Its measurements are mostly of small molecules, and its desorptions mostly of weakly bound ones, near 200 K. The 55 free-energy barriers to desorption from metals were 22% off, mostly too high, which passes, but is no better than guessing one value for all (rev-vdW-DF2 was 30% off, mostly too low, and misses). Without Au and Ag r²SCAN+rVV10's error is 32%, which would miss. The 31 on bare oxides and graphite were 18% off, which passes (rev-vdW-DF2 was 29% off, and misses). The 20 prefactors of desorption were 1.5 decades off, mostly too high, which only just passes, but is no better than guessing one value for all. The 16 free-energy barriers to a first reaction on metals were 26% off, mostly too low, which misses (rev-vdW-DF2 was 26% off, mostly too low, and misses). The 14 free-energy barriers to a layer's decomposition on metals were 51% off, mostly too high, which misses, and is no better than guessing one value for all (rev-vdW-DF2 was 50% off, and misses). The worst was four times too high, in a perfect layer that left its fragments no free site, and 3 more layers gave no value. The 10 chances that a precursor reacts at a collision were 4.2 decades off, too high in 8, which misses, and is no better than guessing one value for all (rev-vdW-DF2 was 4.0 decades off, too high in 8, and misses). About half of those references are our estimates from the dose that saturates a face, whereas the calculation is for its best site. The 12 chances that H₂ or CH₄ reacts at a collision with a metal were 1.6 decades off, too high in 12, which passes (rev-vdW-DF2 was 1.0 decades off, too high in 10, and passes). The 43 full layers' densities were 27% off, which misses. On metals the outcome was right for 42 of 43 molecules that react on heating, and 18 of 27 that leave whole, which misses. Another 5 of its slowest cases hadn't ended. No rate was checked for a precursor of Mo, Ru or Hf, on a native oxide, or for any precursor on a layer.", "The layer is one packing in a small periodic cell, on an ideal slab, and a missing molecule repeats in every cell. A real layer has a range of gaps, and boundaries and dirt, and can spread aside to make room. A co-reactant can also change it, as by hydrolysing a silane's remaining ligands. So these numbers don't say whether a real film grows. No barrier in a layer has been checked against a measurement.", "Forty cases on layers were searched again, from another seed and with twice the effort. In r²SCAN+rVV10, 76 bound states moved by 0.06 eV on average (5% of the binding), and three were lower by 0.2 to 0.9 eV. 126 reactions' tops moved by 0.15 eV (13% of their mean distance from the gas's level): 12 were lower by 0.2 to 1.3 eV, and 14 higher by 0.2 to 1.0. So the fastest rate at 250 °C moved over a hundredfold on 17 of 75 faces. Both searches share their potentials and their rules for sites, and can miss the same path.", "Outside the rates, energies are electronic ones, extrapolated to no smearing, with no zero-point, thermal or entropy terms and no spin–orbit coupling. They hold for this slab and coverage, and the slab's size wasn't varied for this case.", "These are calculated steps on ideal slabs, and no forecast of whether or where a film grows, even where the methods agree. A rule that we built on such steps called 22 of 50 published cases of selective deposition rightly (44%), where always saying “no selectivity” gets 25.", "The SiO₂ slab isn't in its lowest form. The values here count from the slab as it was prepared, unless they say otherwise."], "doubts": ["This is one patch of 1.5 nm² of one glass, whose sites differ from each other and from other patches'. It has strained small rings, and hollows about 5 Å deep."], "on_the_full_layer": {"the_layer_alone": {"room_above_the_roomiest_site_Å": 3.2, "gap_eV": {"r²SCAN+rVV10": 5.7, "HSE06-D3(BJ)": 6.59}, "band_edges_from_the_vacuum_eV": {"r²SCAN+rVV10": {"highest_filled": -6.93, "lowest_empty": -1.22}, "HSE06-D3(BJ)": {"highest_filled": -7.57, "lowest_empty": -0.97}}, "dipole_e_Å": 0.06}, "binding": {"value": {"quantity": "adsorption energy of the whole precursor, which is negative where it binds", "eV": {"r²SCAN+rVV10": -0.62, "HSE06-D3(BJ)": -0.67, "optB88-vdW": -0.85, "rev-vdW-DF2": -0.56, "ωB97M-V": -0.73}, "agreement": "The slab's 5 methods with dispersion agree on the sign, and span 0.29 eV, or 47% of r²SCAN+rVV10's value."}, "held_by": "no bond or hydrogen bond, going by distances", "shortest_distances_Å": {"its H to an inhibitor's H": 2.25}, "height_of_its_Si_above_the_undisturbed_layer's_highest_heavy_atom_Å": 1.4, "bader_charge_of_the_bound_molecule_e": 0.01}, "reactions": [{"sort": "exchange of its NMe₂ with the face's O–H", "equation": "O–H* + SiH(NMe₂)₃ → O–SiH(NMe₂)₂* + HNMe₂", "outcome": "DFT converged a saddle. On the way in between the inhibitors, the potential found no hump that lay above both its own top of the reaction and a level 1.1 eV under the gas.", "doubts": ["Some of these results are doubtful; see the notes after them."], "values": [{"quantity": "energy of the saddle, from the layer and the gas apart", "eV": {"r²SCAN+rVV10": 1.52, "HSE06-D3(BJ)": 1.64, "optB88-vdW": 1.29, "rev-vdW-DF2": 1.68, "ωB97M-V": 1.25}, "agreement": "The slab's 5 methods with dispersion agree on the sign, and span 0.43 eV, or 28% of r²SCAN+rVV10's value."}, {"quantity": "barrier, from the bound precursor to the saddle", "eV": {"r²SCAN+rVV10": 2.14, "HSE06-D3(BJ)": 2.31, "optB88-vdW": 2.15, "rev-vdW-DF2": 2.24, "ωB97M-V": 1.98}, "agreement": "The slab's 5 methods with dispersion span 0.33 eV, or 15% of r²SCAN+rVV10's value."}, {"quantity": "that top less the same reaction's on the clean face, each from its own reactants apart, in its own cell and at its own best site, which needn't be the same one", "eV": {"r²SCAN+rVV10": 2.17, "HSE06-D3(BJ)": 2.26, "optB88-vdW": 2.12, "rev-vdW-DF2": 2.24, "ωB97M-V": 1.93}, "agreement": "The slab's 5 methods with dispersion agree on the sign, and span 0.33 eV, or 15% of r²SCAN+rVV10's value."}, {"quantity": "reaction energy as far as that intermediate, from the layer and the gas apart", "eV": {"r²SCAN+rVV10": 1.29, "HSE06-D3(BJ)": 1.44, "optB88-vdW": 1.19, "rev-vdW-DF2": 1.58, "ωB97M-V": 1.06}, "agreement": "The slab's 5 methods with dispersion agree on the sign, and span 0.52 eV, or 40% of r²SCAN+rVV10's value."}, {"quantity": "reaction energy with its last product in the gas, from the layer and the gas apart", "eV": {"r²SCAN+rVV10": 0.31, "HSE06-D3(BJ)": 0.39, "optB88-vdW": 0.18, "rev-vdW-DF2": 0.5, "ωB97M-V": 0.1}, "agreement": "The slab's 5 methods with dispersion agree on the sign, and span 0.40 eV, or 129% of r²SCAN+rVV10's value."}], "states": [{"state": "the reaction's top", "energy_eV": 1.52, "lengths_Å": {"H95–N153": 1.03, "Si150–O94": 2.35, "O94–H95": 1.96, "Si150–N153": 1.88}, "height_of_its_Si_above_the_undisturbed_layer's_highest_heavy_atom_Å": -0.2, "bonded_neighbours_Å": {"O94": "Si72 1.58", "H95": "N153 1.03", "Si150": "H151 1.47, N162 1.72, N171 1.76, N153 1.88", "N153": "H95 1.03, C152 1.48, C154 1.49, Si150 1.88"}, "bader_charges_e": {"O94": -1.59, "H95": 0.5, "Si150": 3.08, "N153": -1.34}, "gap_eV": {"r²SCAN+rVV10": 4.09, "HSE06-D3(BJ)": 4.84}, "dipole_e_Å": 0.47}, {"state": "the products on the surface", "energy_eV": 1.29, "lengths_Å": {"H95–N153": 1.02, "Si150–O94": 1.81, "O94–H95": 2.17, "Si150–N153": 2.01}, "height_of_its_Si_above_the_undisturbed_layer's_highest_heavy_atom_Å": -0.6, "bonded_neighbours_Å": {"O94": "Si72 1.62, Si150 1.81", "H95": "N153 1.02", "Si150": "H151 1.49, N162 1.76, N171 1.79, N153 2.01, O94 1.81", "N153": "H95 1.02, C152 1.48, C154 1.49, Si150 2.01"}, "bader_charges_e": {"O94": -1.65, "H95": 0.46, "Si150": 3.13, "N153": -1.23}, "gap_eV": {"r²SCAN+rVV10": 3.28, "HSE06-D3(BJ)": 4.17}, "dipole_e_Å": 0.08}, {"state": "the surface without what leaves", "energy_eV": 0.31, "lengths_Å": {"Si150–O94": 1.66}, "height_of_its_Si_above_the_undisturbed_layer's_highest_heavy_atom_Å": -0.9, "bonded_neighbours_Å": {"O94": "Si72 1.63, Si150 1.66", "Si150": "H151 1.49, O94 1.66, N171 1.70, N162 1.72"}, "bader_charges_e": {"O94": -1.68, "Si150": 3.16}, "gap_eV": {"r²SCAN+rVV10": 3.74, "HSE06-D3(BJ)": 4.63}, "dipole_e_Å": 0.11}], "positions_Å": {"the reaction's top": "Si72 8.32 6.60 14.87; O94 7.49 6.02 16.09; H95 7.64 4.29 17.00; Si150 8.14 6.07 18.35; H151 8.69 7.27 17.72; C152 9.58 3.84 17.22; N153 8.28 4.27 17.81; C154 7.75 3.27 18.78; H155 10.38 3.99 17.94; H156 9.77 4.44 16.34; H157 9.51 2.78 16.95; H158 7.23 3.77 19.59; H159 8.57 2.68 19.19; H160 7.07 2.61 18.26; C161 5.32 6.53 18.42; N162 6.57 6.16 19.05; C163 6.37 6.03 20.48; H164 5.40 6.51 17.34; H165 5.00 7.53 18.73; H166 4.53 5.83 18.73; H167 6.02 6.98 20.92; H168 7.28 5.73 20.99; H169 5.59 5.28 20.69; C170 9.36 7.30 20.40; N171 9.25 6.03 19.71; C172 9.72 4.96 20.56; H173 9.10 8.12 19.73; H174 10.39 7.47 20.75; H175 8.70 7.37 21.28; H176 10.70 5.23 20.98; H177 9.06 4.73 21.41; H178 9.86 4.03 20.00"}, "notes_on_the_results": {"doubts": ["Its saddle wasn't followed down to the reactants and the products.", "At its path's end the by-product is still bonded to a five-fold atom, so that is only an intermediate, and a higher saddle may follow."]}}, {"sort": "an attack across the Si–O bond that anchors the inhibitor", "equation": "O–[C₃H₉Si]* + SiH(NMe₂)₃ → O–SiH(NMe₂)₂* + [C₃H₉Si]NMe₂"}], "not_searched": ["The clean face's reaction O–H* + SiH(NMe₂)₃ → O–Si(NMe₂)₃* + H₂ wasn't searched here."], "rates": {"celsius": [150, 250, 350], "gas_pressure_Pa": 10, "log10_collisions_with_a_site_per_second": [4.3, 4.3, 4.2], "the_whole_molecule": {"vibrations": "estimated", "entropy_of_adsorption_J_per_mol_K_at_250_C_and_1_bar": -197, "desorption": {"log10_rate_constant_per_second": {"r²SCAN+rVV10": [12.2, "at once", "at once"], "rev-vdW-DF2": ["at once", "at once", "at once"], "optB88-vdW": [9.5, 11.2, 12.3], "HSE06-D3(BJ)": [11.7, 13.0, "at once"], "ωB97M-V": [11.0, 12.4, "at once"]}}, "log10_share_of_sites_taken_if_it_did_not_react": {"r²SCAN+rVV10": [-7.9, -9.2, -10.0], "rev-vdW-DF2": [-8.7, -9.8, -10.5], "optB88-vdW": [-5.2, -6.9, -8.1], "HSE06-D3(BJ)": [-7.4, -8.7, -9.6], "ωB97M-V": [-6.7, -8.2, -9.1], "spread": [3.5, 2.9, 2.4]}}, "reactions": [{"equation": "O–H* + SiH(NMe₂)₃ → O–SiH(NMe₂)₂* + HNMe₂", "vibrations": "estimated", "over_its_transition_state_from_the_bound_molecule": {"log10_prefactor_per_second_at_250_C": 9.5, "arrhenius_activation_energy_eV_at_250_C": {"r²SCAN+rVV10": 2.19, "rev-vdW-DF2": 2.29, "optB88-vdW": 2.2, "HSE06-D3(BJ)": 2.37, "ωB97M-V": 2.03}, "log10_rate_constant_per_second": {"r²SCAN+rVV10": [-16.6, -11.7, -8.3], "rev-vdW-DF2": [-17.8, -12.6, -9.0], "optB88-vdW": [-16.7, -11.7, -8.3], "HSE06-D3(BJ)": [-18.7, -13.3, -9.7], "ωB97M-V": [-14.7, -10.1, -7.0], "spread": [4.0, 3.2, 2.7]}}, "log10_reverse_rate_constant_per_second": {"r²SCAN+rVV10": [10.7, 11.1, 11.5], "rev-vdW-DF2": [12.2, 12.4, 12.5], "optB88-vdW": [12.2, 12.4, 12.5], "HSE06-D3(BJ)": [11.0, 11.4, 11.7], "ωB97M-V": [11.1, 11.5, 11.7], "spread": [1.5, 1.3, 1.0]}, "log10_chance_that_a_colliding_molecule_reacts_before_it_leaves": {"r²SCAN+rVV10": [-28.9, -25.1, -22.5], "rev-vdW-DF2": [-30.9, -26.7, -23.8], "optB88-vdW": [-26.2, -22.9, -20.7], "HSE06-D3(BJ)": [-30.4, -26.3, -23.5], "ωB97M-V": [-25.7, -22.5, -20.3], "spread": [5.2, 4.2, 3.5]}, "log10_rate_per_site_per_second_if_it_were_the_only_reaction": {"r²SCAN+rVV10": [-24.6, -20.8, -18.2], "rev-vdW-DF2": [-26.5, -22.4, -19.6], "optB88-vdW": [-21.9, -18.7, -16.4], "HSE06-D3(BJ)": [-26.1, -22.0, -19.3], "ωB97M-V": [-21.4, -18.3, -16.1], "spread": [5.1, 4.1, 3.5]}}, {"equation": "O–[C₃H₉Si]* + SiH(NMe₂)₃ → O–SiH(NMe₂)₂* + [C₃H₉Si]NMe₂, where the inhibitor's group is in square brackets", "vibrations": "estimated", "over_its_transition_state_from_the_bound_molecule": {"log10_prefactor_per_second_at_250_C": 9.3, "log10_rate_constant_per_second": {"r²SCAN+rVV10": [-23.5, -17.2, -12.9], "rev-vdW-DF2": [-24.1, -17.7, -13.4], "optB88-vdW": [-23.8, -17.5, -13.2], "HSE06-D3(BJ)": [-25.7, -19.0, -14.5], "ωB97M-V": [-21.7, -15.8, -11.7], "spread": [4.0, 3.2, 2.8]}}, "log10_rate_per_site_per_second_if_it_were_the_only_reaction": {"r²SCAN+rVV10": [-31.4, -26.4, -22.9], "rev-vdW-DF2": [-32.9, -27.6, -23.9], "optB88-vdW": [-29.0, -24.4, -21.3], "HSE06-D3(BJ)": [-33.1, -27.8, -24.1], "ωB97M-V": [-28.4, -23.9, -20.9], "spread": [4.7, 3.9, 3.2]}}]}}, "on_the_layer_with_one_molecule_missing": {"the_layer_alone": {"room_above_the_roomiest_site_Å": 4.3, "gap_eV": {"r²SCAN+rVV10": 5.64, "HSE06-D3(BJ)": 6.53}, "band_edges_from_the_vacuum_eV": {"r²SCAN+rVV10": {"highest_filled": -7.07, "lowest_empty": -1.43}, "HSE06-D3(BJ)": {"highest_filled": -7.71, "lowest_empty": -1.18}}, "dipole_e_Å": -0.1}, "binding": {"value": {"quantity": "adsorption energy of the whole precursor, which is negative where it binds", "eV": {"r²SCAN+rVV10": -0.7, "HSE06-D3(BJ)": -0.76, "optB88-vdW": -0.98, "rev-vdW-DF2": -0.63, "ωB97M-V": -0.81}, "agreement": "The slab's 5 methods with dispersion agree on the sign, and span 0.35 eV, or 50% of r²SCAN+rVV10's value."}, "held_by": "no bond or hydrogen bond, going by distances", "shortest_distances_Å": {"its H to an inhibitor's H": 2.17}, "height_of_its_Si_above_the_undisturbed_layer's_highest_heavy_atom_Å": 0.5, "bader_charge_of_the_bound_molecule_e": 0.02}, "reactions": [{"sort": "exchange of its NMe₂ with the face's O–H", "equation": "O–H* + SiH(NMe₂)₃ → O–SiH(NMe₂)₂* + HNMe₂", "outcome": "DFT converged a saddle. On the way in between the inhibitors, the potential found no hump that lay above both its own top of the reaction and a level 1.1 eV under the gas.", "doubts": ["Some of these results are doubtful; see the notes after them."], "values": [{"quantity": "energy of the saddle, from the layer and the gas apart", "eV": {"r²SCAN+rVV10": 0.19, "HSE06-D3(BJ)": 0.24, "optB88-vdW": -0.08, "rev-vdW-DF2": 0.27, "ωB97M-V": 0.09}, "agreement": "The slab's 5 methods with dispersion disagree on the sign, and span 0.35 eV, or 184% of r²SCAN+rVV10's value."}, {"quantity": "barrier, from the bound precursor to the saddle", "eV": {"r²SCAN+rVV10": 0.89, "HSE06-D3(BJ)": 1.01, "optB88-vdW": 0.9, "rev-vdW-DF2": 0.91, "ωB97M-V": 0.89}, "agreement": "The slab's 5 methods with dispersion span 0.12 eV, or 13% of r²SCAN+rVV10's value."}, {"quantity": "that top less the same reaction's on the clean face, each from its own reactants apart, in its own cell and at its own best site, which needn't be the same one", "eV": {"r²SCAN+rVV10": 0.85, "HSE06-D3(BJ)": 0.86, "optB88-vdW": 0.75, "rev-vdW-DF2": 0.83, "ωB97M-V": 0.76}, "agreement": "The slab's 5 methods with dispersion agree on the sign, and span 0.11 eV, or 13% of r²SCAN+rVV10's value."}, {"quantity": "reaction energy as far as that intermediate, from the layer and the gas apart", "eV": {"r²SCAN+rVV10": -0.05, "HSE06-D3(BJ)": 0.02, "optB88-vdW": -0.24, "rev-vdW-DF2": 0.12, "ωB97M-V": -0.15}, "agreement": "The slab's 5 methods with dispersion disagree on the sign, and span 0.36 eV, about a value near zero."}, {"quantity": "reaction energy with its last product in the gas, from the layer and the gas apart", "eV": {"r²SCAN+rVV10": -0.89, "HSE06-D3(BJ)": -0.93, "optB88-vdW": -1.06, "rev-vdW-DF2": -0.79, "ωB97M-V": -0.97}, "agreement": "The slab's 5 methods with dispersion agree on the sign, and span 0.27 eV, or 30% of r²SCAN+rVV10's value."}], "states": [{"state": "the reaction's top", "energy_eV": 0.19, "lengths_Å": {"H98–N141": 1.06, "Si138–O97": 2.34, "O97–H98": 1.62, "Si138–N141": 1.88}, "height_of_its_Si_above_the_undisturbed_layer's_highest_heavy_atom_Å": -0.2, "bonded_neighbours_Å": {"O97": "Si79 1.57", "H98": "N141 1.06", "Si138": "H139 1.47, N150 1.71, N159 1.75, N141 1.88", "N141": "H98 1.06, C142 1.48, C140 1.48, Si138 1.88"}, "bader_charges_e": {"O97": -1.59, "H98": 0.53, "Si138": 3.09, "N141": -1.38}, "gap_eV": {"r²SCAN+rVV10": 3.83, "HSE06-D3(BJ)": 4.54}, "dipole_e_Å": 0.5}, {"state": "the products on the surface", "energy_eV": -0.05, "lengths_Å": {"H98–N141": 1.03, "Si138–O97": 1.82, "O97–H98": 2.02, "Si138–N141": 1.96}, "height_of_its_Si_above_the_undisturbed_layer's_highest_heavy_atom_Å": -0.6, "bonded_neighbours_Å": {"O97": "Si79 1.58, Si138 1.82", "H98": "N141 1.03", "Si138": "H139 1.48, N150 1.75, N159 1.82, N141 1.96, O97 1.82", "N141": "H98 1.03, C140 1.48, C142 1.48, Si138 1.96"}, "bader_charges_e": {"O97": -1.66, "H98": 0.47, "Si138": 3.13, "N141": -1.28}, "gap_eV": {"r²SCAN+rVV10": 2.95, "HSE06-D3(BJ)": 3.85}, "dipole_e_Å": 0.14}, {"state": "the surface without what leaves", "energy_eV": -0.89, "lengths_Å": {"Si138–O97": 1.66}, "height_of_its_Si_above_the_undisturbed_layer's_highest_heavy_atom_Å": -0.6, "bonded_neighbours_Å": {"O97": "Si79 1.61, Si138 1.66", "Si138": "H139 1.48, O97 1.66, N150 1.70, N159 1.71"}, "bader_charges_e": {"O97": -1.68, "Si138": 3.15}, "gap_eV": {"r²SCAN+rVV10": 3.99, "HSE06-D3(BJ)": 4.92}, "dipole_e_Å": 0.05}], "positions_Å": {"the reaction's top": "Si79 11.28 6.48 14.87; O97 11.64 5.30 15.84; H98 10.43 4.87 16.81; Si138 12.25 4.78 18.03; H139 12.91 3.76 17.20; C140 9.70 3.43 18.10; N141 10.38 4.73 17.86; C142 9.66 5.90 18.40; H143 8.65 3.53 17.83; H144 9.80 3.13 19.13; H145 10.16 2.68 17.45; H146 10.20 6.80 18.11; H147 9.60 5.84 19.49; H148 8.66 5.92 17.97; C149 14.09 6.68 17.19; N150 13.05 6.28 18.13; C151 13.11 7.04 19.36; H152 13.98 6.13 16.25; H153 15.09 6.48 17.61; H154 14.03 7.75 16.97; H155 14.09 6.97 19.84; H156 12.36 6.69 20.07; H157 12.91 8.10 19.16; C158 11.54 4.10 20.80; N159 12.40 4.10 19.64; C160 13.76 3.76 19.99; H161 10.54 4.44 20.56; H162 11.94 4.76 21.59; H163 11.46 3.10 21.23; H164 13.81 2.76 20.45; H165 14.40 3.75 19.11; H166 14.19 4.47 20.71"}, "notes_on_the_results": {"doubts": ["Its saddle wasn't followed down to the reactants and the products.", "At its path's end the by-product is still bonded to a five-fold atom, so that is only an intermediate, and a higher saddle may follow."]}}, {"sort": "an attack across the Si–O bond that anchors the inhibitor", "equation": "O–[C₃H₉Si]* + SiH(NMe₂)₃ → O–SiH(NMe₂)₂* + [C₃H₉Si]NMe₂"}], "not_searched": ["The clean face's reaction O–H* + SiH(NMe₂)₃ → O–Si(NMe₂)₃* + H₂ wasn't searched here."], "rates": {"celsius": [150, 250, 350], "gas_pressure_Pa": 10, "log10_collisions_with_a_site_per_second": [4.3, 4.3, 4.2], "the_whole_molecule": {"vibrations": "estimated", "entropy_of_adsorption_J_per_mol_K_at_250_C_and_1_bar": -197, "desorption": {"log10_prefactor_per_second_at_250_C": 18.3, "arrhenius_activation_energy_eV_at_250_C": {"r²SCAN+rVV10": 0.59, "optB88-vdW": 0.87, "HSE06-D3(BJ)": 0.65, "ωB97M-V": 0.69}, "log10_rate_constant_per_second": {"r²SCAN+rVV10": [11.3, 12.7, "at once"], "rev-vdW-DF2": [12.1, "at once", "at once"], "optB88-vdW": [8.0, 10.0, 11.3], "HSE06-D3(BJ)": [10.6, 12.1, 13.1], "ωB97M-V": [10.1, 11.7, 12.7], "spread": [4.1, null, null]}}, "log10_share_of_sites_taken_if_it_did_not_react": {"r²SCAN+rVV10": [-7.0, -8.4, -9.4], "rev-vdW-DF2": [-7.8, -9.1, -9.9], "optB88-vdW": [-3.7, -5.7, -7.1], "HSE06-D3(BJ)": [-6.3, -7.8, -8.8], "ωB97M-V": [-5.8, -7.4, -8.5], "spread": [4.1, 3.4, 2.8]}}, "reactions": [{"equation": "O–H* + SiH(NMe₂)₃ → O–SiH(NMe₂)₂* + HNMe₂", "vibrations": "calculated and estimated", "over_its_transition_state_from_the_bound_molecule": {"log10_prefactor_per_second_at_250_C": 11.3, "arrhenius_activation_energy_eV_at_250_C": {"r²SCAN+rVV10": 0.93, "rev-vdW-DF2": 0.94, "optB88-vdW": 0.94, "HSE06-D3(BJ)": 1.04, "ωB97M-V": 0.93}, "log10_rate_constant_per_second": {"r²SCAN+rVV10": [0.2, 2.3, 3.7], "rev-vdW-DF2": [0.0, 2.2, 3.6], "optB88-vdW": [0.1, 2.2, 3.7], "HSE06-D3(BJ)": [-1.2, 1.2, 2.8], "ωB97M-V": [0.2, 2.3, 3.7], "spread": [1.4, 1.1, 0.9]}}, "log10_reverse_rate_constant_per_second": {"r²SCAN+rVV10": [11.4, 11.9, 12.2], "rev-vdW-DF2": [12.5, 12.8, 13.0], "optB88-vdW": [12.4, 12.7, 12.9], "HSE06-D3(BJ)": [11.7, 12.1, 12.4], "ωB97M-V": [11.4, 11.9, 12.3], "spread": [1.1, 0.9, 0.8]}, "log10_chance_that_a_colliding_molecule_reacts_before_it_leaves": {"r²SCAN+rVV10": [-11.1, -10.4, -9.8], "rev-vdW-DF2": [-12.1, -11.2, -10.5], "optB88-vdW": [-7.9, -7.8, -7.6], "HSE06-D3(BJ)": [-11.8, -10.9, -10.3], "ωB97M-V": [-9.9, -9.4, -9.0], "spread": [4.2, 3.4, 2.9]}, "log10_rate_per_site_per_second_if_it_were_the_only_reaction": {"r²SCAN+rVV10": [-6.8, -6.1, -5.6], "rev-vdW-DF2": [-7.8, -6.9, -6.3], "optB88-vdW": [-3.6, -3.5, -3.4], "HSE06-D3(BJ)": [-7.5, -6.6, -6.0], "ωB97M-V": [-5.6, -5.1, -4.8], "spread": [4.2, 3.4, 2.9]}}, {"equation": "O–[C₃H₉Si]* + SiH(NMe₂)₃ → O–SiH(NMe₂)₂* + [C₃H₉Si]NMe₂, where the inhibitor's group is in square brackets", "vibrations": "estimated", "over_its_transition_state_from_the_bound_molecule": {"log10_prefactor_per_second_at_250_C": 9.3, "log10_rate_constant_per_second": {"r²SCAN+rVV10": [-18.7, -13.4, -9.7], "rev-vdW-DF2": [-20.1, -14.5, -10.7], "optB88-vdW": [-20.5, -14.8, -10.9], "HSE06-D3(BJ)": [-21.5, -15.7, -11.6], "ωB97M-V": [-17.3, -12.2, -8.8], "spread": [4.2, 3.5, 2.8]}}, "log10_rate_per_site_per_second_if_it_were_the_only_reaction": {"r²SCAN+rVV10": [-25.8, -21.8, -19.1], "rev-vdW-DF2": [-28.0, -23.6, -20.6], "optB88-vdW": [-24.2, -20.5, -18.0], "HSE06-D3(BJ)": [-27.8, -23.5, -20.5], "ωB97M-V": [-23.1, -19.6, -17.3], "spread": [4.9, 4.0, 3.3]}}]}}, "run_times": ["annealing of the layer with the learned potential PET-MAD and D3(BJ), 2 runs (137 to 149 atoms): 374 to 556 s each on 16 vCPUs (AMD EPYC).", "search for the precursor's poses on the layer with the learned potential PET-MAD and D3(BJ), 2 runs (166 to 178 atoms): 653 to 1,138 s each on 16 vCPUs (AMD EPYC, Intel Xeon).", "search for the precursor's reaction in the layer with the learned potential PET-MAD and D3(BJ), 4 runs (166 to 178 atoms): 4,453 to 6,075 s each on 16 vCPUs (AMD EPYC, Intel Xeon).", "r²SCAN+rVV10 relaxation of a molecule in the DFT code, with the learned potential PET-MAD choosing the steps, 4 runs (10 to 29 atoms): 20 to 78 s each on 8 vCPUs (AMD EPYC, Intel Xeon).", "r²SCAN+rVV10 single point of a molecule in the DFT code, with a search for lower electronic states, 4 runs (10 to 29 atoms): 21 to 43 s each on 8 vCPUs (AMD EPYC).", "r²SCAN+rVV10 relaxation, with the learned potential PET-MAD choosing the steps, 20 runs (137 to 178 atoms): 31 to 139 s each on 16 vCPUs (AMD EPYC, Intel Xeon).", "anneals by molecular dynamics, and relaxations with a learned potential, and not DFT, 6 runs (166 to 178 atoms): 139 to 189 s each on one shared H100.", "r²SCAN+rVV10 single point, with a search for lower electronic states, 16 runs (137 to 178 atoms): 50 to 242 s each on 16 vCPUs (AMD EPYC, Intel Xeon).", "r²SCAN+rVV10 search for a saddle in the DFT code, with the learned potential PET-MAD choosing the steps, 6 runs (166 to 178 atoms): 84 to 286 s each on 16 vCPUs (AMD EPYC, Intel Xeon).", "rev-vdW-DF2 single point, with a search for lower electronic states, 2 runs (137 to 149 atoms): 45 to 59 s each on 16 vCPUs (AMD EPYC).", "optB88-vdW single point, with a search for lower electronic states, 2 runs (137 to 149 atoms): 61 to 127 s each on 16 vCPUs (AMD EPYC, Intel Xeon).", "HSE06-D3(BJ) single point, with a search for lower electronic states, 2 runs (137 to 149 atoms): 14 to 22 s each on one H200.", "ωB97M-V single point, with a search for lower electronic states (149 atoms): 26 s on one H200.", "rev-vdW-DF2 single point of a molecule in the DFT code, with a search for lower electronic states, 4 runs (10 to 29 atoms): 14 to 43 s each on 8 vCPUs (AMD EPYC).", "optB88-vdW single point of a molecule in the DFT code, with a search for lower electronic states, 4 runs (10 to 29 atoms): 15 to 42 s each on 8 vCPUs (AMD EPYC).", "HSE06-D3(BJ) single point of a molecule in the DFT code, with a search for lower electronic states (29 atoms): 13 s on one H200.", "ωB97M-V single point of a molecule in the DFT code, with a search for lower electronic states (29 atoms): 20 s on one H200.", "HSE06-D3(BJ) single point of a molecule in the DFT code, with a search for lower electronic states, 2 runs (10 to 22 atoms): 18 to 33 s each on 8 vCPUs (AMD EPYC).", "ωB97M-V single point of a molecule in the DFT code, with a search for lower electronic states, 2 runs (10 to 22 atoms): 42 to 128 s each on 8 vCPUs (AMD EPYC).", "HSE06-D3(BJ) single point of a molecule in the DFT code, with a search for lower electronic states (22 atoms): 45 s on 16 vCPUs (AMD EPYC).", "ωB97M-V single point of a molecule in the DFT code, with a search for lower electronic states (22 atoms): 75 s on 16 vCPUs (AMD EPYC).", "rev-vdW-DF2 single points on 7 structures in the DFT code, with a search for lower electronic states, 2 runs (166 to 178 atoms): 364 to 384 s each on 16 vCPUs (AMD EPYC).", "optB88-vdW single points on 7 structures in the DFT code, with a search for lower electronic states, 2 runs (166 to 178 atoms): 502 to 513 s each on 16 vCPUs (AMD EPYC).", "HSE06-D3(BJ) single points on 7 structures in the DFT code, with a search for lower electronic states, 2 runs (166 to 178 atoms): 1,693 to 2,976 s each on 16 vCPUs (AMD EPYC).", "ωB97M-V single points on 7 structures in the DFT code, with a search for lower electronic states, 2 runs (166 to 178 atoms): 3,874 to 5,401 s each on 16 vCPUs (AMD EPYC).", "ωB97M-V single point, with a search for lower electronic states (137 atoms): 30 s on one H100.", "r²SCAN+rVV10 force constants by finite differences in the DFT code, 4 runs (137 to 166 atoms): 172 to 2,262 s each on 16 vCPUs (AMD EPYC, Intel Xeon).", "r²SCAN+rVV10 force constants by finite differences in the DFT code (29 atoms): 1,734 s on 8 vCPUs (AMD EPYC)."]}